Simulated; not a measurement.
{"what": "The least recoil energy that knocks H off a surface, as in sputtering and in the ion step of plasma atomic layer etching", "surface": "a rearranged form of amorphous HfO₂ with F, then modified (added HF: 6 in the cell, or 5.0 per nm²)", "kick": "It's given to the H atom, along the outward normal.", "series": "Other records change the material, its ending, the modifier, its coverage, the kicked atoms or the angle.", "method": "Born–Oppenheimer molecular dynamics in plane-wave PAW DFT, with r²SCAN in VASP, a cutoff of 400 eV and no dipole correction. It has Γ alone, Gaussian smearing of 0.08 eV, whose free energy it follows, and the PAW files F, H, Hf_pv and O.", "search": "The kicked atoms are given one common velocity, and the rest start still, at 0 K. Velocity Verlet moves them on VASP's forces, with no thermostat and a time step that keeps each move under about 0.1 Å. As bonds stretch, the electrons are solved again from spin-polarised starts, and a lower state is taken. A trial near the threshold then goes back to about where that state became the lower. The energy that it still gains is added to the outward motion of the kicked atoms and their ligands. A trial ends once the leading atom has turned back, or has come clear, with whatever it carries, by 2.5 Å more than the covalent radii's sum and at least 4 Å, or by 0.8 Å less once it's over the whole slab and pulled by under 0.2 eV/Å. One that does neither in 1.6 ps or 700 steps, or that nears the slab's next image, counts as not leaving. One that is clear counts as leaving if it has energy to spare. That is its kinetic energy along the normal, less the binding that remains and the numerical drift of the total energy, of which a hot molecule, or one with atoms that weren't kicked, is charged only its rise's share. The binding comes from the slab and the fragment calculated apart, each neutral and as it stands. Kicks are tried until one that takes it off and one that doesn't lie within 6%. That assumes that a stronger kick never does less, which can fail where the atom runs into others or can take them with it. Where that seemed likely, a weaker kick was tried too.", "limits": "This is one site and one direction, and counts only the first flight. What leaves is taken to be neutral, and the electrons stay in their lowest state that was found. Their total spin is free to change, which a real flight may be too quick for, and would then cost more. There are no vibrations, which would spread the threshold, and no spin–orbit coupling, which would lower it for a heavy open-shell atom. It isn't the ion energy at which sputtering begins, since an ion passes on only part of its energy, and that has to be turned outwards.", "check_against_measurements": "Three thresholds in r²SCAN were checked against electron-beam damage. A threshold's largest part is the energy to free an atom, which was checked by 24 elements' cohesive energies, without zero-point or spin–orbit terms. In r²SCAN those are a mean of 0.36 eV (6%) off, and the differences between elements 0.51 eV (25%), of which 94% have the right sign. The three thresholds meet the marks that were set beforehand, and those differences miss theirs, of 20%. Neither check has a surface of this sort, so it's unchecked.", "slab": "Hf₂₈F₁₄H₁₂O₅₅, over 119 Å². The slab was cut from a glass that the learned potential PET-MAD-S 1.6 quenched from the melt, and that r²SCAN+rVV10 relaxed to zero stress. Its lower part is held, and carries three split water molecules. That potential placed the water, and annealed the slab, and r²SCAN+rVV10 then chose among several forms. The top's F atoms took the places of the hydroxyls from four split water molecules. This is one patch of 1.2 nm² of one glass, whose sites differ from each other and from other patches'. All that, and any count in its name, describes the surface as it was first made. A further search with nothing added, on learned potentials and then in DFT, found a rearranged form, which is the start here. Its energy against the first, in eV a cell, is -0.29 in r²SCAN+rVV10, -0.28 in RPBE and -0.23 in rev-vdW-DF2. Back bonds broken: 5 Hf–F and 4 Hf–O. New ones: 3 Hf–O and 4 Hf–F. A real surface needn't have this form. The modified layer is the lowest, in r²SCAN+rVV10 in our DFT code, of those that learned potentials proposed after 8,682 trial structures. A plasma leaves a layer that is less ordered, and often thicker. Its lattice is r²SCAN+rVV10's, from our DFT code. Its free atoms were relaxed in r²SCAN in VASP, to a largest force of 0.04 eV/Å.", "threshold_in_r²SCAN": {"eV": 6.33, "between_eV": [6.159, 6.498], "found": "as the middle of those two kicks, to within 2.7%", "the_H_leaves_just_above_it_as": "H", "ratio_to_the_frozen_removal_energy": 1.02}, "the_kicked_atoms": {"about": "In r²SCAN, before the kick. Bonds are judged by distance, up to 1.25 times the covalent radii's sum, but none is counted between a compound's cations, and only one for an H on a non-metal. Bader's charges scatter by about 0.1 e between like atoms.", "kicked_mass_Da": 1.0, "depth_of_the_H_under_the_highest_atom_Å": 2.36, "bonds_to_the_rest_Å": {"H–F": [1.03]}, "Bader_charges_e": {"the_kicked_H": 0.79, "mean_of_the_atoms_that_hold_it": {"F": -0.83}}, "the_slab's_gap_on_these_k_points_eV": 4.46}, "frozen_removal_energy": {"about": "The energy to take the kicked atoms far away with every atom frozen, theirs and the slab's, as single points on the r²SCAN structure. The slab and the free atoms are each neutral, and each the lowest that a few starting spins led to. The other methods start from r²SCAN's electronic states, and only rVV10 has long-range dispersion. Nothing relaxes, so it's more than a desorption energy.", "eV": {"r²SCAN": 6.18, "r²SCAN+rVV10": 6.22, "PBEsol": 6.17, "RPBE": 5.6, "HSE06": 6.66}, "the_methods": "agree that it costs energy", "spread_eV": 1.06, "spread_%_of_r²SCAN's": 17.1, "moments_in_r²SCAN_μB": {"free H": 1, "the slab that is left": 1.0}}, "trials_in_r²SCAN": [{"kick_eV": 6.159, "outcome": "the H turned back", "after_fs": 21, "steps_calculated": 32, "highest_rise_Å": 2.05, "gained_by_changes_of_spin_state_eV": 0.05, "drift_of_the_total_energy_%_of_the_kick": 0.5}, {"kick_eV": 6.498, "outcome": "H leaves", "after_fs": 33, "steps_calculated": 45, "highest_rise_Å": 3.43, "kinetic_energy_along_the_normal_eV": 0.14, "binding_that_remains_eV": 0.02, "spare_eV": 0.1, "gained_by_changes_of_spin_state_eV": 0.01, "drift_of_the_total_energy_%_of_the_kick": 0.3}, {"kick_eV": 8.958, "outcome": "H leaves", "after_fs": 12, "steps_calculated": 40, "highest_rise_Å": 3.38, "kinetic_energy_along_the_normal_eV": 2.74, "binding_that_remains_eV": 0.02, "spare_eV": 2.69, "gained_by_changes_of_spin_state_eV": 0.02, "drift_of_the_total_energy_%_of_the_kick": 0.4}], "the_slowest_flight_that_left": {"about": "In r²SCAN, after the kick of 6.498 eV. The rise, the kinetic energy and the pull are along the normal, for the centre of mass of the kicked atoms with any ligands that hung on them, less any that have broken away. Their moment is that within the PAW spheres, which hold only part of it.", "columns": ["fs", "rise_Å", "kinetic_energy_eV", "the_cell's_potential_energy_eV", "pull_back_eV_per_Å", "moment_μB"], "rows": [[1.56, 0.54, 5.65, 0.85, 3.33, 0.0], [3.36, 1.07, 3.36, 3.12, 4.76, 0.0], [5.95, 1.58, 1.17, 5.26, 2.91, 0.17], [10.57, 2.07, 0.36, 6.03, 0.62, 0.31], [17.32, 2.55, 0.21, 6.07, 0.17, 0.36], [26.3, 3.07, 0.16, 5.82, 0.05, 0.37]], "hardest_pull_eV_per_Å": 4.8, "at_a_rise_of_Å": 0.98, "as_H_comes_clear": {"angle_from_the_normal_deg": 38, "kinetic_energy_of_its_sideways_motion_eV": 0.09, "kinetic_energy_of_the_slab_eV": 0.69, "largest_move_of_an_atom_of_the_slab_Å": 0.25}}, "least_energy_of_a_particle_that_could_give_the_kick": {"about": "By the kinematics of one elastic head-on collision, from the r²SCAN threshold. They hold only for one direct hit from behind the atom, as by an electron that has crossed a thin foil, and aren't thresholds for a plasma's ions.", "an_ion_eV": {"He": 9.85, "Ne": 34.9, "Ar": 65.9, "Kr": 135.0, "Xe": 209.0}, "an_electron_keV": 2.9}, "tests_of_the_method": {"The frozen removal energy in r²SCAN on a shifted 2×2 mesh": {"eV": 6.18, "difference_eV": 0.0, "difference_%": 0.0}, "The frozen removal energy in r²SCAN with harder or semicore PAW files at 600 eV": {"eV": 6.18, "difference_eV": 0.0, "difference_%": 0.0}}, "structure": {"about": "In Å, with atoms counted from 0.", "cell": [[11.045, 0.0, 0.0], [-0.301, 10.819, 0.0], [0.0, 0.0, 27.0]], "symbols": ["O", "O", "O", "Hf", "Hf", "O", "O", "O", "Hf", "O", "Hf", "Hf", "O", "O", "O", "O", "O", "Hf", "O", "Hf", "Hf", "O", "O", "O", "O", "O", "O", "Hf", "O", "O", "Hf", "O", "Hf", "Hf", "O", "Hf", "O", "O", "O", "Hf", "O", "H", "H", "O", "H", "H", "O", "H", "H", "O", "Hf", "O", "O", "O", "O", "O", "Hf", "Hf", "O", "O", "Hf", "O", "O", "Hf", "O", "O", "O", "O", "Hf", "O", "Hf", "O", "Hf", "O", "O", "O", "O", "Hf", "Hf", "Hf", "Hf", "O", "O", "F", "O", "Hf", "O", "O", "F", "O", "Hf", "F", "F", "H", "F", "F", "F", "H", "F", "F", "F", "F", "F", "H", "H", "H", "H", "F", "F"], "positions": [[4.261, 1.958, 4.916], [9.528, 8.735, 4.066], [10.165, 4.413, 4.75], [1.026, 4.792, 4.981], [-0.088, 9.996, 4.558], [4.146, 7.474, 2.655], [6.901, 8.256, 4.61], [1.971, 3.436, 3.627], [3.057, 7.979, 4.209], [5.046, 4.194, 6.951], [2.333, 1.742, 4.914], [5.618, 2.347, 6.356], [9.872, 0.572, 5.287], [7.57, 2.533, 5.751], [1.544, 9.102, 3.87], [0.983, 5.385, 6.872], [2.018, 6.307, 4.3], [8.725, 8.243, 5.782], [9.403, 6.454, 6.39], [8.717, 4.309, 6.109], [5.617, 9.168, 6.042], [10.53, 9.066, 6.431], [4.279, 2.08, 8.061], [5.564, 0.263, 6.567], [1.72, 0.124, 5.932], [3.958, 7.954, 6.117], [6.887, 7.56, 6.973], [8.797, 1.012, 6.78], [7.66, 9.826, 6.836], [9.74, 2.813, 7.216], [-0.152, 6.857, 7.828], [7.726, 4.499, 7.956], [0.732, 10.249, 7.7], [0.517, 3.438, 7.92], [1.548, 3.061, 6.13], [6.206, 5.764, 7.69], [1.466, 8.172, 7.661], [6.846, 1.814, 8.203], [5.192, 9.052, 8.168], [3.387, 7.977, 8.179], [6.962, 5.309, 5.578], [6.879, 6.044, 4.958], [6.892, 8.544, 3.691], [1.034, 0.885, 3.479], [0.503, 1.544, 3.021], [2.618, 3.776, 3.006], [4.565, 9.685, 4.312], [4.377, 10.627, 4.22], [3.936, 6.808, 2.0], [4.174, 6.159, 8.332], [3.974, 3.921, 8.742], [9.422, 8.095, 8.787], [9.987, 0.17, 8.207], [10.388, 5.109, 8.738], [5.771, 4.426, 9.575], [2.772, 10.157, 8.575], [5.274, 0.328, 8.66], [7.358, 8.702, 8.797], [1.003, 1.479, 8.318], [3.889, 2.982, 10.632], [7.496, 3.161, 9.589], [-0.017, 3.092, 10.141], [0.477, 6.953, 10.151], [5.005, 6.514, 13.47], [6.781, 6.857, 9.419], [0.435, 9.871, 9.714], [4.406, 0.32, 10.46], [6.712, 10.458, 9.624], [10.733, 1.03, 9.93], [8.262, 4.767, 10.687], [10.294, 5.049, 10.747], [8.834, 1.784, 10.147], [2.276, 10.27, 10.672], [2.066, 4.02, 9.141], [6.456, 2.071, 10.985], [7.959, 8.602, 10.861], [3.135, 8.206, 10.36], [10.069, 8.569, 10.706], [7.488, 6.625, 11.332], [7.859, 0.418, 11.321], [4.714, 1.665, 12.008], [1.531, 1.178, 10.988], [9.518, 10.513, 11.261], [6.23, 0.078, 12.508], [1.026, 4.875, 11.753], [1.927, 3.19, 11.087], [9.5, 6.779, 11.629], [5.803, 4.863, 14.682], [3.381, 0.023, 12.564], [1.002, 8.897, 11.926], [1.836, 6.773, 11.743], [3.535, 5.279, 13.59], [3.372, 7.672, 12.892], [5.602, 4.77, 10.488], [2.885, 2.574, 12.803], [5.439, 2.501, 13.632], [0.93, 6.86, 13.438], [3.995, 8.046, 10.81], [9.81, 3.622, 12.536], [5.927, 5.24, 11.963], [8.559, 1.648, 12.826], [7.173, 6.788, 13.377], [3.363, 5.68, 11.012], [6.716, 4.914, 14.992], [5.626, 3.94, 14.356], [9.23, 2.776, 12.664], [0.986, 9.002, 12.891], [5.111, 7.562, 15.028], [5.559, 7.63, 11.769]], "held_atoms": [0, 1, 2, 3, 4, 5, 6, 7, 8, 9, 10, 11, 12, 13, 14, 15, 16, 17, 18, 19, 20, 21, 22, 23, 24, 25, 26, 27, 28, 29, 30, 31, 32, 33, 34, 35, 36, 37, 38, 39, 40, 41, 42, 43, 44, 45, 46, 47, 48], "kicked_atoms": [105], "direction_of_the_kick": [0, 0, 1], "moves_of_over_0.2_Å_by_the_end_of_the_trial_at_6.498_eV": {"F 100": [-0.11, -0.23, 0.01], "H 105": [0.79, 0.72, 3.43]}}, "run_times": ["r²SCAN relaxation in VASP (109 atoms): 391 s on 32 vCPUs (AMD EPYC).", "single point in VASP (r²SCAN), 8 runs (108 to 109 atoms): 74 to 2,511 s each on 32 vCPUs (AMD EPYC, Intel Xeon).", "single points of a free atom or molecule in VASP, in several spin states (r²SCAN), 2 runs (1 atoms): 19 to 30 s each on 16 vCPUs (AMD EPYC, Intel Xeon).", "a leg of a r²SCAN trajectory in VASP, 8 runs (109 atoms): 1,652 to 5,676 s each on 32 vCPUs (AMD EPYC).", "single points in VASP (r²SCAN, r²SCAN+rVV10, PBEsol, RPBE), 2 runs (108 to 109 atoms): 235 to 835 s each on 32 vCPUs (AMD EPYC).", "single points of a free atom or molecule in VASP, in several spin states (r²SCAN, r²SCAN+rVV10, PBEsol, RPBE) (1 atoms): 44 s on 16 vCPUs (Intel Xeon).", "r²SCAN single point in VASP, with Bader's charges by critic2 (109 atoms): 94 s on 32 vCPUs (AMD EPYC).", "single points in VASP (r²SCAN, HSE06), 2 runs (108 to 109 atoms): 789 to 3,284 s each on 32 vCPUs (AMD EPYC).", "single points of a free atom or molecule in VASP, in several spin states (r²SCAN, HSE06) (1 atoms): 64 s on 16 vCPUs (AMD EPYC)."]}